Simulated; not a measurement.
{"formula": "Sr2IrCu3Ge4", "space_group": "P-4m2", "property": "plasma frequency and Fermi velocity", "method": {"name": "r²SCAN", "program": "The DFT code and BoltzTraP2 26.3.1", "known_error": "In our tests on 28 metals, its plasma frequencies missed the measured ones by 13% in the median and were mostly too high, most of all in the magnets Fe and FeSn, at 1.7 and 2.6 times the measured."}, "notes": ["BoltzTraP2 interpolated the bands from 4752 irreducible k-points. The sums over the Fermi surface are at 300 K, without spin–orbit coupling. The plasma frequency is Drude's, unscreened. All electrons are taken to have one mean free path λ, which isn't calculated. Correlations that make electrons heavier are left out."], "structure": {"cell": {"a": 4.245, "c": 10.289}, "sites": [["Sr", "2g", 0, 0.5, 0.2526], ["Ir", "1a", 0, 0, 0], ["Cu", "1b", 0.5, 0.5, 0], ["Cu", "2g", 0, 0.5, 0.6292], ["Ge", "1c", 0.5, 0.5, 0.5], ["Ge", "1d", 0, 0, 0.5], ["Ge", "2g", 0, 0.5, 0.8747]], "relaxed_in": "r²SCAN", "starting_structure": "a calculated one from the Alexandria database"}, "values": {"plasma_frequency_eV": 5.03, "rms_fermi_velocity_1e5_m_per_s": 6.6, "resistivity_times_mean_free_path_1e-16_ohm_m2": 13.6, "lowest_plasma_frequency_eV": 2.74, "highest_plasma_frequency_eV": 5.85, "resistivity_times_mean_free_path_along_best_axis_1e-16_ohm_m2": 10.2, "resistivity_times_mean_free_path_along_worst_axis_1e-16_ohm_m2": 41.6}, "ground_state": {"method": "r²SCAN", "program": "dft", "energy_above_hull_meV_per_atom": 67, "magnetic_order": "none"}, "notes_on_the_results": {"notes": ["The plasma frequency is 5.85 eV in the ab plane and 2.74 along c, with a root mean square of 5.03. On their own k-mesh, these sums have 0.41 states per eV and atom at the Fermi level.", "The resistivity times λ is 10.2 × 10⁻¹⁶ Ω m² in the ab plane and 41.6 along c, with a harmonic mean of 13.6."]}, "run_times": {"this_property": ["r²SCAN single point with band energies (10 atoms, 256 k-points, bands at 50 k-points): 35 s on 4 vCPUs (AMD EPYC).", "r²SCAN single point with band energies, 14 runs (10 atoms, 256 k-points): from 16 s (bands at 126 k-points) to 57 s (bands at 1,188 k-points) on 16 vCPUs (AMD EPYC), summing to 8.6 min.", "BoltzTraP2, band interpolation and Boltzmann transport, 5 runs (10 atoms, 6 bands): from 5 s (50 irreducible k-points) to 26 s (1,768 irreducible k-points) on 4 vCPUs (AMD EPYC), summing to 54 s.", "BoltzTraP2, band interpolation and Boltzmann transport (10 atoms, 6 bands, 4,752 irreducible k-points): 1.9 min on 32 vCPUs (AMD EPYC).", "Together these used 3.4 vCPU-hours."]}}